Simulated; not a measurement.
{"formula": "LaInTeO6", "space_group": "P-31c", "property": "lattice thermal conductivity", "of": {"temperature_K": 300}, "method": {"name": "the phonons' Boltzmann equation with three-phonon, four-phonon and isotope scattering, and wave-like tunnelling between branches, on forces from r²SCAN", "program": "The DFT code, phono3py 4.13 and FourPhonon 1.3, with our own scripts for the force constants", "known_error": "In our test of r²SCAN near 300 K on 44 crystals that are bonded in three dimensions, it lay typically 13% above single crystals' measured values and 50% above polycrystals', and one in ten was off by a factor of 2."}, "notes": ["The crystal is taken as perfectly ordered, and any mixing of its elements on one kind of site, as in a solid solution, would usually lower the conductivity, and greatly if their masses differ widely.", "The conductivity is a mean over directions, for the perfect lattice as it is at 0 K, whether or not that survives to this temperature.", "The force constants were fitted to the forces in 78 randomly displaced supercells, with Born charges found by perturbation theory with r²SCAN.", "The strongest bonds set the cubic forces' share, which says little of a loosely held atom.", "The carriers' medians are weighted by the heat that each mode carries, and that of the free path needn't be the product of the other two. These medians follow whichever modes still carry the heat, so more scattering can raise them.", "Branches are counted from the lowest at each wavevector.", "The phonons' mesh has 405 wavevectors, and a listed mode's share of the heat is that of all its equivalent wavevectors together. The modes nearest Γ also stand for the longer waves that the mesh misses, so their shares, and those of the lowest frequencies, depend on the mesh.", "Tunnelling between branches is in the conductivity, and is left out of the shares of the heat and of the medians.", "Wavevectors q are in the reciprocal axes of the conventional cell.", "The values leave out spin–orbit coupling.", "The remaining notes are on the crystal's structure and ground state.", "The gap in r²SCAN is typically 20 to 30% too narrow, by our tests."], "caution": "Some of these results are doubtful; see the notes after them.", "structure": {"cell": {"a": 5.41, "c": 10.24}, "sites": [["La", "2b", 0, 0, 0], ["In", "2c", "1/3", "2/3", 0.25], ["Te", "2d", "2/3", "1/3", 0.25], ["O", "12i", 0.0322, 0.381, 0.6424]], "relaxed_in": "r²SCAN", "starting_structure": "a calculated one from the Alexandria database"}, "values": {"conductivity_W_per_m_K": 5.8, "conductivity_by_axis_W_per_m_K": {"a": 6.2, "b": 6.2, "c": 4.9}, "isotopically_pure_conductivity_W_per_m_K": 5.8, "conductivity_in_100_nm_grains_W_per_m_K": 4.0, "conductivity_by_axis_within_one_100_nm_grain_W_per_m_K": {"a": 4.2, "b": 4.2, "c": 3.6}, "frequency_below_which_heat_is_carried_in_100_nm_grains_cm-1": {"50%": 66, "90%": 231}, "percent_of_heat_by_the_lowest_three_branches_in_100_nm_grains": 55, "lattice_thermal_diffusivity_mm2_per_s": 2.6, "isochoric_heat_capacity_MJ_per_m3_K": 2.2, "heat_carriers": {"median_free_path_nm": 30, "median_speed_km_per_s": 2.7, "median_lifetime_ps": 10, "percent_of_heat_capacity_that_carries_half_the_heat": 1.2}, "frequency_below_which_heat_is_carried_cm-1": {"50%": 57, "90%": 160}, "percent_of_heat_by_frequency_cm-1": {"0 to 50": 42, "50 to 100": 41, "100 to 150": 6, "150 to 200": 4, "200 to 250": 1, "250 to 300": 2, "over 300": 4}, "percent_of_heat_by_branch": {"1": 23, "2": 21, "3": 22, "4": 7, "5": 8, "6": 3, "7 to 54": 16}, "modes_that_carry_the_most_heat": [{"branch": 3, "at": "q = (1/9, 0, 0)", "equivalent_wavevectors": 6, "frequency_cm-1": 49, "speed_km_per_s": 6.0, "lifetime_ps": 29, "percent_of_heat": 8.5}, {"branch": 1, "at": "q = (1/9, 0, 1/5)", "equivalent_wavevectors": 12, "frequency_cm-1": 28, "speed_km_per_s": 2.7, "lifetime_ps": 63, "percent_of_heat": 6.2}, {"branch": 3, "at": "q = (1/9, 0, 1/5)", "equivalent_wavevectors": 12, "frequency_cm-1": 58, "speed_km_per_s": 5.5, "lifetime_ps": 12, "percent_of_heat": 4.8}, {"branch": 2, "at": "q = (1/9, 0, 1/5)", "equivalent_wavevectors": 12, "frequency_cm-1": 30, "speed_km_per_s": 3.4, "lifetime_ps": 29, "percent_of_heat": 4.4}, {"branch": 2, "at": "q = (1/9, 0, 0)", "equivalent_wavevectors": 6, "frequency_cm-1": 28, "speed_km_per_s": 3.5, "lifetime_ps": 31, "percent_of_heat": 3.0}, {"branch": 3, "at": "q = (0, 0, 1/5)", "equivalent_wavevectors": 2, "frequency_cm-1": 32, "speed_km_per_s": 4.7, "lifetime_ps": 45, "percent_of_heat": 2.4}, {"branch": 1, "at": "q = (1/9, 0, 0)", "equivalent_wavevectors": 6, "frequency_cm-1": 20, "speed_km_per_s": 2.3, "lifetime_ps": 53, "percent_of_heat": 2.4}, {"branch": 2, "at": "q = (1/9, 1/9, 0)", "equivalent_wavevectors": 6, "frequency_cm-1": 41, "speed_km_per_s": 3.0, "lifetime_ps": 31, "percent_of_heat": 1.7}], "heat_capacity_weighted_anharmonic_linewidth_percent_of_frequency": 1.4, "cubic_forces_at_classical_thermal_displacements_percent_of_harmonic": 14, "four_phonon_percent_of_heat_carrying_phonons_scattering": 4, "tunnelling_percent_of_conductivity": 5}, "ground_state": {"method": "r²SCAN", "program": "dft", "energy_above_hull_meV_per_atom": 11, "magnetic_order": "none"}, "notes_on_the_results": {"notes": ["The conductivity would be 4% higher without four-phonon scattering, and unchanged in the relaxation-time approximation.", "Our own correction for the longest sound waves, which phono3py's mesh samples poorly, gives 13% of the conductivity.", "The grains' walls are taken to scatter every phonon. The conductivity in grains includes 0.28 W/(m K) of tunnelling, which was calculated again with the walls' scattering added to the modes' widths. The values by axis within one grain include tunnelling.", "Tunnelling isn't calculated again for the mean values without four-phonon scattering and with one isotope of each element, but is held at 0.28 W/(m K).", "By the fitted force constants, the lowest optical mode at Γ is 82 cm⁻¹, moving the atoms mostly perpendicular to c, with 38% of its kinetic energy on In, 35% on Te and 27% on O; and the lowest mode of the waves that double the cell, at M, is 25 cm⁻¹, with 50% of its kinetic energy on La, 28% on In and 12% on O. Under 40 cm⁻¹ the fit can be off by tens of cm⁻¹, and can hide a weak instability. A mode can be low because its atoms are heavy, so these shares needn't show which atom is held most loosely.", "A separate calculation of its harmonic spectrum, by frozen waves, found no imaginary mode at its own wavevectors."]}, "run_times": {"this_property": ["Drawing of randomly displaced supercells: 2 s on 4 vCPUs (Intel Xeon).", "r²SCAN single point, 76 runs: from 7 s (54 atoms, 2×2×2 k-mesh) to 33 s (72 atoms, 6 k-points) on 16 vCPUs, summing to 17 min.", "r²SCAN single point, 6 runs (54 atoms, 6 k-points): 18 to 23 s each on 4 vCPUs (AMD EPYC), summing to 2.1 min.", "r²SCAN DFPT permittivity and Born charges with their ground state (18 atoms, 48 k-points, further k-points of its own for the field's response): 12 s on 16 vCPUs (Intel Xeon).", "phono3py and FourPhonon, phonon Boltzmann transport with three-phonon scattering and randomly sampled four-phonon processes, after a fit of force constants to given forces (18 atoms, 405 three-phonon q-points): 3.1 min on 16 vCPUs (AMD EPYC).", "Together these used 5.6 vCPU-hours."]}}